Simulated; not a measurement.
{"formula": "Na2Pd6P", "space_group": "Fm-3m", "property": "plasma frequency and Fermi velocity", "method": {"name": "r²SCAN", "program": "The DFT code and BoltzTraP2 26.3.1", "known_error": "In our tests on 28 metals, its plasma frequencies missed the measured ones by 13% in the median and were mostly too high, most of all in the magnets Fe and FeSn, at 1.7 and 2.6 times the measured."}, "notes": ["BoltzTraP2 interpolated the bands from 328 irreducible k-points. The sums over the Fermi surface are at 300 K, without spin–orbit coupling. The plasma frequency is Drude's, unscreened. All electrons are taken to have one mean free path λ, which isn't calculated. Correlations that make electrons heavier are left out."], "values": {"plasma_frequency_eV": 3.55, "rms_fermi_velocity_1e5_m_per_s": 5.55, "resistivity_times_mean_free_path_1e-16_ohm_m2": 22.3}, "structure": {"cell": {"a": 8.387}, "sites": [["Na", "8c", 0.25, 0.25, 0.25], ["Pd", "24e", 0.2664, 0, 0], ["P", "4a", 0, 0, 0]], "relaxed_in": "r²SCAN", "starting_structure": "a calculated one from the Alexandria database"}, "ground_state": {"method": "r²SCAN", "program": "dft", "energy_above_hull_meV_per_atom": 0, "magnetic_order": "none"}, "notes_on_the_results": {"notes": ["On their own k-mesh, these sums have 0.26 states per eV and atom at the Fermi level."]}, "run_times": {"this_property": ["r²SCAN single point with band energies, 3 runs (9 atoms, 7×7×7 k-mesh): from 9 s (bands at 29 k-points) to 27 s (bands at 145 k-points) on 4 vCPUs (Intel Xeon), summing to 48 s.", "r²SCAN single point with band energies, 4 runs (9 atoms, 7×7×7 k-mesh): from 9 s (bands at 328 k-points) to 12 s (bands at 320 k-points) on 16 vCPUs (Intel Xeon), summing to 44 s.", "BoltzTraP2, band interpolation and Boltzmann transport, 4 runs (9 atoms, 4 bands): from 7 s (145 irreducible k-points) to 10 s (328 irreducible k-points) on 4 vCPUs (AMD EPYC), summing to 34 s.", "Together these used 17 vCPU-minutes."]}}